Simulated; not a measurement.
{"formula": "La4SnGeO", "space_group": "Cmcm", "property": "electric field gradients and quadrupole couplings", "method": {"name": "r²SCAN", "program": "dft", "known_error": "In our tests on 74 crystals, none a known magnet or with a U, 83 quadrupole couplings lay typically 10% from the measured ones, but small ones can be far off, and in four salts with nearly degenerate d orbitals Fe's Mössbauer splittings were mostly 1.6 to 3 times too large."}, "notes": ["The gradients are for atoms at rest. Vzz is the tensor's principal value of largest size. A coupling is the size of eQVzz/h, for the isotope's tabulated quadrupole moment Q (Stone, IAEA, INDC(NDS)-0833, 2021). A site's number counts its element's sites in the structure's order.", "Spin–orbit coupling is left out, which can move the gradients at and beside Sn. In our tests it moved some heavy elements' by next to nothing, and Bi's in Bi₂Se₃ by over half.", "The gradients are those of the magnetic state, whose order, uneven filling of the orbitals or slight distortion can give a site a gradient or an asymmetry that the structure's symmetry forbids. Where it makes a site's atoms differ, the largest is given. An NQR line leaves out the hyperfine field of that order, which would split it.", "The remaining notes are on the crystal's structure and ground state.", "r²SCAN can give a metal moments that are too large, or that the real one lacks, and can choose the wrong order."], "caution": "Some of these results are doubtful; see the notes after them.", "values": {"sites": {"La1": {"Vzz_1e21_V_per_m2": -2.99, "asymmetry": 0.07, "Vzz_axis": "along a", "isotope": "139La", "quadrupole_coupling_size_MHz": 14.9, "highest_NQR_line_MHz": 3.2}, "La2": {"Vzz_1e21_V_per_m2": -11.0, "asymmetry": 0.27, "Vzz_axis": "along b (towards a neighbouring O)", "isotope": "139La", "quadrupole_coupling_size_MHz": 55.0, "highest_NQR_line_MHz": 11.7}, "La3": {"Vzz_1e21_V_per_m2": -16.2, "asymmetry": 0.66, "Vzz_axis": "at 22° to its shortest bond (to O)", "isotope": "139La", "quadrupole_coupling_size_MHz": 80.7, "highest_NQR_line_MHz": 16.5}, "Sn": {"Vzz_1e21_V_per_m2": 4.14, "asymmetry": 0.56}, "Ge": {"Vzz_1e21_V_per_m2": 3.82, "asymmetry": 0.46, "isotope": "73Ge", "quadrupole_coupling_size_MHz": 18.1, "highest_NQR_line_MHz": 2.96}, "O": {"Vzz_1e21_V_per_m2": 1.05, "asymmetry": 0.23, "isotope": "17O", "quadrupole_coupling_size_MHz": 0.649, "highest_NQR_line_MHz": 0.193}}}, "structure": {"cell": {"a": 6.733, "b": 17.647, "c": 6.767}, "sites": [["La", "4c", 0, 0.0611, 0.25], ["La", "4c", 0, 0.4235, 0.25], ["La", "8d", 0.25, 0.25, 0], ["Sn", "4c", 0, 0.6114, 0.25], ["Ge", "4c", 0, 0.8821, 0.25], ["O", "4c", 0, 0.2862, 0.25]], "relaxed_in": "r²SCAN", "starting_structure": "a calculated one from the Alexandria database"}, "ground_state": {"method": "r²SCAN", "program": "dft", "energy_above_hull_meV_per_atom": 74, "magnetic_order": "ferromagnetic"}, "notes_on_the_results": {"notes": ["At La1, a coarser mesh of k-points changes the gradient by 5%.", "At Sn, Ge and O, a coarser mesh of k-points may change the gradient by up to a quarter, or by 0.04 × 10²¹ V/m² where it is small."]}, "run_times": {"this_property": ["r²SCAN single point with electric field gradients, 2 runs (14 atoms, spin-polarised): 55 s (216 k-points) and 2.2 min (480 k-points) on 16 vCPUs."]}}